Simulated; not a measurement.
{"formula": "ThAl2", "space_group": "P6/mmm", "property": "orbital make-up of the electronic states", "method": {"name": "r²SCAN, with Löwdin's projections of the states", "program": "our DFT code", "known_error": "In our tests on 61 crystals, our DFT code and VASP agreed within 0.05 eV on a centre and 1 point on a share nine times in ten, but another choice of orbitals often changes a share by 10 to 60% of itself, and typically moves a centre by 0.1 eV, or by 0.3 for an early metal's d and 0.7 for a metal's p."}, "notes": ["Our DFT code projects the states on free atoms' orbitals, made orthogonal by Löwdin's method, and our own script averages over energy, so counts and shares are approximate.", "A shell's centre is the mean energy of the middle 80% of its filled states, over all its element's atoms, and its marks are the means around their 10% and 90% points. Its count includes its share of the bonds, so a formally empty shell has one too.", "Energies are from the Fermi level, and states are counted down to −12 eV, or −17 for Th 6d and Al 3p. A shell may have gaps between its marks, so its centre is a mean and needn't be a level. Weight in a distant band can pull a mark far out, and the centre too.", "Densities of states are of both spins, and are converged to about 5%, except beside narrow peaks and in dips. Those at the Fermi level are averaged over about 0.1 eV, so beside a steep edge they take in its tail.", "The rest of the states lies in shells that aren't named, such as most elements' outer s, or in no orbital, as between the atoms. Most metals' empty p shells aren't projected on, so their neighbours' counts and shares take in part of that weight.", "The d shell of Th is wide enough to take in part of the neighbours' states, so its weight in the filled states and at the Fermi level can be too high.", "The f shell of Th is empty in the free atom, so its count is mixed in from other states, and its weight in the filled states and at the Fermi level depends much on the projection.", "These states are calculated without spin–orbit coupling, which would split Th 5f and Th 6d."], "structure": {"cell": {"a": 4.403, "c": 4.189}, "sites": [["Th", "1a", 0, 0, 0], ["Al", "2d", "1/3", "2/3", 0.5]], "relaxed_in": "r²SCAN", "starting_structure": "a measured one from the Crystallography Open Database"}, "values": {"filled_shells": {"Th 6d": {"electrons_per_atom": 3.0, "centre_eV": -1.95, "lower_mark_eV": -5.7, "upper_mark_eV": -0.6}, "Th 5f": {"electrons_per_atom": 0.3, "centre_eV": -1.58, "lower_mark_eV": -4.3, "upper_mark_eV": -0.3}, "Al 3p": {"electrons_per_atom": 2.2, "centre_eV": -2.48, "lower_mark_eV": -5.9, "upper_mark_eV": -0.9}}, "states_at_the_fermi_level_per_eV_per_atom": 0.15, "mean_states_per_eV_per_atom_in_ranges_from_the_fermi_level": {"−1.5 to 0 eV": 0.74, "−0.3 to 0 eV": 0.25, "0 to 0.3 eV": 0.17, "0 to 1.5 eV": 0.78}, "shares_at_the_fermi_level_percent": {"Th 6d": 52, "Al 3p": 29, "Th 5f": 15, "the rest": 4}, "states_at_the_fermi_level_per_eV_per_atom_of_its_element": {"Th 6d": 0.24, "Th 5f": 0.071, "Al 3p": 0.067}}, "ground_state": {"method": "r²SCAN", "program": "our DFT code", "energy_above_hull_meV_per_atom": 0, "magnetic_order": "none"}, "notes_on_the_results": {"notes": ["Within 1.5 eV of the Fermi level the density of states, per eV and atom and averaged over about 0.1 eV, is highest (1.64) at −1.00 eV. It stays above half of that from −1.38 to −0.83 eV. Within 1.5 eV of the Fermi level it is lowest (0.11) at +0.05 eV."]}, "run_times": {"this_property": ["Our DFT code, r²SCAN single point with density of states (3 atoms, 9×9×9 k-mesh, 4,624-point k-mesh for the density of states): 9 s on 4 vCPUs (AMD EPYC)."]}}